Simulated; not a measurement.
{"formula": "Rb2CeAcSe4", "space_group": "P2/m", "property": "relaxed structure and formation energy", "method": {"name": "r²SCAN+rVV10", "program": "dft", "known_error": "On compounds with a large volume per atom in our tests, it missed measured formation enthalpies by 0.06 eV per atom and volumes by 1.7% on average."}, "notes": ["A learned potential took the relaxation's first steps, and DFT finished it. No distortion of lower symmetry was looked for, except any that an order of spins or orbitals brings, so the crystal may be unstable against one.", "The values with spin–orbit coupling rest on a further run, with no atom moved and the spins started along c. All the others leave it out.", "The hull is built from a list of measured and predicted phases of these elements, in the same method. Most of those were relaxed by a learned potential and then loosely by DFT, which in a few left the potential's cell as it was.", "A label such as Rb1 counts that element's sites, in the structure's order.", "The formation energy is relative to bcc Rb, fcc Ce, fcc Ac and trigonal Se.", "Our list of phases has no other structure of this formula, so none was compared.", "r²SCAN leaves the 4f electron of trivalent Ce at the Fermi level, which can make an insulator a metal. A partly filled 4f shell has several states in r²SCAN, and a calculation can end in one that is up to 0.1 eV per atom above the lowest.", "Actinium has no stable isotope, so this crystal is radioactive.", "Its gap is called direct or indirect in the zone of the magnetic cell, which is twice as large as the crystal's primitive cell and folds its bands.", "r²SCAN+rVV10 can choose the wrong magnetic order, or give one to a crystal that really has none.", "The moment on Ce is the spin alone, without the orbital moment, which opposes the spin and is usually larger."], "caution": "Some of these results are doubtful; see the notes after them.", "structure": {"cell": {"a": 7.775, "b": 4.487, "c": 8.308, "beta": 108.19}, "sites": [["Rb", "1a", 0, 0, 0], ["Rb", "1e", 0.5, 0.5, 0], ["Ce", "1f", 0, 0.5, 0.5], ["Ac", "1g", 0.5, 0, 0.5], ["Se", "2m", 0.2262, 0, 0.7045], ["Se", "2n", 0.2544, 0.5, 0.2907]], "relaxed_in": "r²SCAN+rVV10", "before_relaxation": {"source": "a calculated one from the Alexandria database", "space_group": "P2/m", "cell": {"a": 7.829, "b": 4.522, "c": 8.424, "beta": 108.03}, "sites": [["Rb", "1a", 0, 0, 0], ["Rb", "1e", 0.5, 0.5, 0], ["Ce", "1f", 0, 0.5, 0.5], ["Ac", "1g", 0.5, 0, 0.5], ["Se", "2m", 0.2245, 0, 0.7006], ["Se", "2n", 0.2555, 0.5, 0.2942]]}}, "values": {"formation_energy_eV_per_atom": -2.049, "energy_above_hull_meV_per_atom": 6, "cohesive_energy_eV_per_atom": 4.63, "band_gap_eV": 1.08, "gap_is_direct": true, "least_direct_gap_eV": 1.08, "density_g_per_cm3": 5.15, "volume_Å3_per_atom": 34.42, "magnetic_order": "antiferromagnetic", "kind_of_order_is_decided_in_this_method": false, "net_moment_μB_per_formula_unit": 0.0, "formation_energy_with_spin_orbit_eV_per_atom": -2.047, "band_gap_with_spin_orbit_eV": 1.01, "dimensions_of_bonding": 3, "is_polar": false, "nearest_neighbours_Å": {"Ce–Se": 3.01, "Ac–Se": 3.1, "Rb–Se": 3.43}, "neighbours": {"Rb1": "6 Se (4 at 3.43 and 2 at 3.44 Å) [RbSe₆ octahedron, angles 79 to 101°]", "Rb2": "6 Se (4 at 3.51 and 2 at 3.52 Å) [RbSe₆ octahedron, angles 79 to 101°]", "Ce": "6 Se (2 at 3.01 and 4 at 3.02 Å) [CeSe₆ octahedron, angles 84 to 96°]", "Ac": "6 Se (4 at 3.10 and 2 at 3.11 Å) [AcSe₆ octahedron, angles 84 to 96°]", "Se1": "2 Ce at 3.02 Å, 1 Ac at 3.11 Å and 3 Rb (1 at 3.44 and 2 at 3.51 Å)", "Se2": "1 Ce at 3.01 Å, 2 Ac at 3.10 Å and 3 Rb (2 at 3.43 and 1 at 3.52 Å)"}, "lowest_mixture_of_other_formulas": [{"formula": "RbAcSe2", "space_group": "R-3m", "share_of_atoms": 0.5, "formation_energy_eV_per_atom": -2.092, "structure_is_by_analogy": true}, {"formula": "RbCeSe2", "space_group": "R-3m", "share_of_atoms": 0.5, "formation_energy_eV_per_atom": -2.017, "structure_is_from": "the Materials Project"}], "energy_above_that_mixture_meV_per_atom": 6}, "notes_on_the_results": {"notes": ["The lowest orders that were compared lie within 1 meV per magnetic atom of each other, so in this method the crystal would order only below about 10 K, if at all, unless other pairs of spins couple more strongly.", "Through its 6 Se, Ce shares edges with 2 Ce and 4 Ac. Through its 6 Se, Ac shares edges with 4 Ce and 2 Ac. That count leaves out Rb.", "The magnetic order is undecided, since the lowest states are too close to rank with confidence.", "The gap depends on the order: in r²SCAN+rVV10 and on the same k-points, another state, with a net moment of 1.0 μB per formula unit, has a gap that is 0.08 eV narrower.", "Beside the open 4f shell of trivalent Ce, the gap in r²SCAN+rVV10 usually opens at the 4f levels, and one of this size was typically a third of HSE06's in our tests."]}, "run_times": {"relaxation_and_ground_state": ["The learned potential PET-MAD, first guess at the structure, which DFT may not use (8 atoms): 16 s on 4 vCPUs (AMD EPYC).", "r²SCAN+rVV10 single point, 8 runs (8 atoms): from 20 s (54 k-points, spin-polarised, light settings) to 73 s (50 k-points, spin-polarised, light settings) on 4 vCPUs, summing to 6.8 min.", "r²SCAN+rVV10 single point, 11 runs (spin-polarised): from 13 s (16 atoms, 24 k-points, light settings) to 2.1 min (16 atoms, 72 k-points) on 16 vCPUs, summing to 7.4 min.", "r²SCAN+rVV10 relaxation (8 atoms, 72 k-points, spin-polarised, 6 steps): 2.9 min on 16 vCPUs (Intel Xeon).", "r²SCAN+rVV10 single point with band energies, 3 runs (16 atoms, spin-polarised): from 31 s (16 k-points, bands at 12 k-points) to 2.4 min (72 k-points, bands at 71 k-points) on 16 vCPUs, summing to 4.0 min.", "r²SCAN+rVV10+SOC single point with band energies (16 atoms, 16 k-points, bands at 12 k-points): 6.3 min on 16 vCPUs (Intel Xeon).", "Together these used 6.0 vCPU-hours."]}}